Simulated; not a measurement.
{"formula": "LiIrSn4", "space_group": "I4/mcm", "property": "Bader charges", "method": {"name": "r²SCAN, with Bader's analysis of the density", "program": "our DFT code", "known_error": "In our tests on over 100 crystals, our DFT code's and VASP's mean charges of an element differed by 0.01 e in the median, and by about 0.3 e at most, in perchlorates, where our DFT code's match a calculation with all the electrons."}, "notes": ["A Bader charge is not an oxidation state: in a salt it's usually smaller, and in an alloy it also counts how the atoms share the space.", "Our own script averages the atoms' charges, and gives any maximum of the density on a bond between two like atoms of a non-metal or metalloid to those atoms.", "Electrons between the atoms, as in an electride, count as an atom's unless the density has a maximum there.", "The values leave out spin–orbit coupling."], "structure": {"cell": {"a": 6.62, "c": 11.399}, "sites": [["Li", "4c", 0, 0, 0], ["Ir", "4a", 0, 0, 0.25], ["Sn", "16l", 0.1578, 0.6578, 0.135]], "relaxed_in": "r²SCAN", "starting_structure": "a measured one from the Crystallography Open Database"}, "values": {"mean_charges_e": {"Li": 0.86, "Ir": -1.43, "Sn": 0.14}, "mean_basin_volumes_Å3": {"Li": 3.5, "Ir": 24.2, "Sn": 24.3}}, "ground_state": {"method": "r²SCAN", "program": "our DFT code", "energy_above_hull_meV_per_atom": 0, "magnetic_order": "none"}, "run_times": {"this_property": ["Our DFT code, r²SCAN single point with Bader charges (12 atoms, 432 k-points): 32 s on 4 vCPUs (AMD EPYC)."]}}